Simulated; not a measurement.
{"series": "Responses to fields and strains: GaN with 1 Li on cation sites and 2 X on cation sites, in a cell of 48 formula units, stress-free", "what_changes": "the element X", "about": "These values are gathered from the members' own records, and the series may have further members that aren't given here. A pair of members is compared in the methods that have both. The methods disagree on it if two put it in opposite orders, each by more than any stated margin, and it's otherwise too close to tell if one is within that margin. Signs are counted likewise. A percentage is null where the mean size is within the margin. Agreement between methods doesn't show that they're right.", "quantities": [{"quantity": "the wurtzite phase's static permittivity along c", "methods_and_checks": ["DFT, for one domain at 0 K, from structures that the learned potential PET-MAD proposed. Each functional has its own relaxations. Against measurements, the static permittivity of stress-free cells in r²SCAN+rVV10 had errors of +0 to +1% (2 values) in GaN."], "members": [{"member": "Ti", "r²SCAN+rVV10": 11.18, "r²SCAN": 11.27, "PBEsol": 11.9, "LDA": 11.43, "HSE06": 10.92}, {"member": "Zr", "r²SCAN+rVV10": 11.26, "r²SCAN": 11.35, "PBEsol": 11.96, "LDA": 11.49, "HSE06": 11.01}, {"member": "Hf", "r²SCAN+rVV10": 11.03, "r²SCAN": 11.12, "PBEsol": 11.72, "LDA": 11.24, "HSE06": 10.79}, {"member": "Si", "r²SCAN+rVV10": 10.62, "r²SCAN": 10.72, "PBEsol": 11.28, "LDA": 10.81, "HSE06": 10.38}], "agreement": {"margin": 0.05, "all methods": {"on_each_member's_sign": {"agree": 4, "disagree": 0}, "on_each_pair's_order": {"agree": 6, "disagree": 0}}, "r²SCAN against r²SCAN+rVV10": {"on_each_member's_sign": {"agree": 4, "disagree": 0}, "on_each_pair's_order": {"agree": 6, "disagree": 0}, "mean_difference": 0.0925, "mean_absolute_difference_as_percent_of_the_mean_size": 0.8, "mean_absolute_difference_in_changes_between_members_as_percent_of_their_mean_size": 1.4}, "PBEsol against r²SCAN+rVV10": {"on_each_member's_sign": {"agree": 4, "disagree": 0}, "on_each_pair's_order": {"agree": 6, "disagree": 0}, "mean_difference": 0.693, "mean_absolute_difference_as_percent_of_the_mean_size": 6.3, "mean_absolute_difference_in_changes_between_members_as_percent_of_their_mean_size": 9.2}, "LDA against r²SCAN+rVV10": {"on_each_member's_sign": {"agree": 4, "disagree": 0}, "on_each_pair's_order": {"agree": 6, "disagree": 0}, "mean_difference": 0.22, "mean_absolute_difference_as_percent_of_the_mean_size": 2.0, "mean_absolute_difference_in_changes_between_members_as_percent_of_their_mean_size": 9.7}, "HSE06 against r²SCAN+rVV10": {"on_each_member's_sign": {"agree": 4, "disagree": 0}, "on_each_pair's_order": {"agree": 6, "disagree": 0}, "mean_difference": -0.247, "mean_absolute_difference_as_percent_of_the_mean_size": 2.2, "mean_absolute_difference_in_changes_between_members_as_percent_of_their_mean_size": 3.4}}}, {"quantity": "the wurtzite phase's e33, in C/m²", "methods_and_checks": ["DFT, for one domain at 0 K, from structures that the learned potential PET-MAD proposed. Each functional has its own relaxations. This quantity wasn't checked against measurements in GaN."], "members": [{"member": "Ti", "r²SCAN+rVV10": 0.83, "r²SCAN": 0.76, "PBEsol": 0.8, "LDA": 0.87, "HSE06": 0.8}, {"member": "Zr", "r²SCAN+rVV10": 0.96, "r²SCAN": 0.89, "PBEsol": 0.92, "LDA": 1.0, "HSE06": 0.93}, {"member": "Hf", "r²SCAN+rVV10": 0.93, "r²SCAN": 0.85, "PBEsol": 0.88, "LDA": 0.95, "HSE06": 0.9}, {"member": "Si", "r²SCAN+rVV10": 0.8, "r²SCAN": 0.74, "PBEsol": 0.76, "LDA": 0.83, "HSE06": 0.78}], "agreement": {"margin": 0.015, "all methods": {"on_each_member's_sign": {"agree": 4, "disagree": 0}, "on_each_pair's_order": {"agree": 6, "disagree": 0}}, "r²SCAN against r²SCAN+rVV10": {"on_each_member's_sign": {"agree": 4, "disagree": 0}, "on_each_pair's_order": {"agree": 6, "disagree": 0}, "mean_difference": -0.07, "mean_absolute_difference_as_percent_of_the_mean_size": 8.0, "mean_absolute_difference_in_changes_between_members_as_percent_of_their_mean_size": 10.3}, "PBEsol against r²SCAN+rVV10": {"on_each_member's_sign": {"agree": 4, "disagree": 0}, "on_each_pair's_order": {"agree": 6, "disagree": 0}, "mean_difference": -0.04, "mean_absolute_difference_as_percent_of_the_mean_size": 4.5, "mean_absolute_difference_in_changes_between_members_as_percent_of_their_mean_size": 10.3}, "LDA against r²SCAN+rVV10": {"on_each_member's_sign": {"agree": 4, "disagree": 0}, "on_each_pair's_order": {"agree": 6, "disagree": 0}, "mean_difference": 0.0325, "mean_absolute_difference_as_percent_of_the_mean_size": 3.7, "mean_absolute_difference_in_changes_between_members_as_percent_of_their_mean_size": 12.1}, "HSE06 against r²SCAN+rVV10": {"on_each_member's_sign": {"agree": 4, "disagree": 0}, "on_each_pair's_order": {"agree": 6, "disagree": 0}, "mean_difference": -0.0275, "mean_absolute_difference_as_percent_of_the_mean_size": 3.1, "mean_absolute_difference_in_changes_between_members_as_percent_of_their_mean_size": 5.2}}}, {"quantity": "the wurtzite phase's d33 with its plane clamped, in pm/V", "methods_and_checks": ["DFT, for one domain at 0 K, from structures that the learned potential PET-MAD proposed. Each functional has its own relaxations. This quantity wasn't checked against measurements in GaN."], "members": [{"member": "Ti", "r²SCAN+rVV10": 2.22, "r²SCAN": 2.06, "PBEsol": 2.26, "LDA": 2.29, "HSE06": 2.14}, {"member": "Zr", "r²SCAN+rVV10": 2.66, "r²SCAN": 2.49, "PBEsol": 2.71, "LDA": 2.74, "HSE06": 2.6}, {"member": "Hf", "r²SCAN+rVV10": 2.54, "r²SCAN": 2.37, "PBEsol": 2.57, "LDA": 2.59, "HSE06": 2.5}, {"member": "Si", "r²SCAN+rVV10": 2.02, "r²SCAN": 1.88, "PBEsol": 2.04, "LDA": 2.07, "HSE06": 1.98}], "agreement": {"margin": 0.05, "all methods": {"on_each_member's_sign": {"agree": 4, "disagree": 0}, "on_each_pair's_order": {"agree": 6, "disagree": 0}}, "r²SCAN against r²SCAN+rVV10": {"on_each_member's_sign": {"agree": 4, "disagree": 0}, "on_each_pair's_order": {"agree": 6, "disagree": 0}, "mean_difference": -0.16, "mean_absolute_difference_as_percent_of_the_mean_size": 6.8, "mean_absolute_difference_in_changes_between_members_as_percent_of_their_mean_size": 4.5}, "PBEsol against r²SCAN+rVV10": {"on_each_member's_sign": {"agree": 4, "disagree": 0}, "on_each_pair's_order": {"agree": 6, "disagree": 0}, "mean_difference": 0.035, "mean_absolute_difference_as_percent_of_the_mean_size": 1.5, "mean_absolute_difference_in_changes_between_members_as_percent_of_their_mean_size": 4.5}, "LDA against r²SCAN+rVV10": {"on_each_member's_sign": {"agree": 4, "disagree": 0}, "on_each_pair's_order": {"agree": 6, "disagree": 0}, "mean_difference": 0.0625, "mean_absolute_difference_as_percent_of_the_mean_size": 2.6, "mean_absolute_difference_in_changes_between_members_as_percent_of_their_mean_size": 4.9}, "HSE06 against r²SCAN+rVV10": {"on_each_member's_sign": {"agree": 4, "disagree": 0}, "on_each_pair's_order": {"agree": 6, "disagree": 0}, "mean_difference": -0.055, "mean_absolute_difference_as_percent_of_the_mean_size": 2.3, "mean_absolute_difference_in_changes_between_members_as_percent_of_their_mean_size": 6.3}}}, {"quantity": "the wurtzite phase's thickness coupling kt², in %", "methods_and_checks": ["DFT, for one domain at 0 K, from structures that the learned potential PET-MAD proposed. Each functional has its own relaxations. This quantity wasn't checked against measurements in GaN."], "members": [{"member": "Ti", "r²SCAN+rVV10": 1.8, "r²SCAN": 1.6, "PBEsol": 1.7, "LDA": 1.9, "HSE06": 1.7}, {"member": "Zr", "r²SCAN+rVV10": 2.5, "r²SCAN": 2.2, "PBEsol": 2.3, "LDA": 2.6, "HSE06": 2.4}, {"member": "Hf", "r²SCAN+rVV10": 2.4, "r²SCAN": 2.0, "PBEsol": 2.1, "LDA": 2.4, "HSE06": 2.3}, {"member": "Si", "r²SCAN+rVV10": 1.7, "r²SCAN": 1.4, "PBEsol": 1.5, "LDA": 1.8, "HSE06": 1.6}], "agreement": {"margin": 0.15, "all methods": {"on_each_member's_sign": {"agree": 4, "disagree": 0}, "on_each_pair's_order": {"agree": 4, "disagree": 0, "too_close_to_tell": 2}}, "r²SCAN against r²SCAN+rVV10": {"on_each_member's_sign": {"agree": 4, "disagree": 0}, "on_each_pair's_order": {"agree": 4, "disagree": 0, "too_close_to_tell": 2}, "mean_difference": -0.3, "mean_absolute_difference_as_percent_of_the_mean_size": 14.3, "mean_absolute_difference_in_changes_between_members_as_percent_of_their_mean_size": 20.0}, "PBEsol against r²SCAN+rVV10": {"on_each_member's_sign": {"agree": 4, "disagree": 0}, "on_each_pair's_order": {"agree": 4, "disagree": 0, "too_close_to_tell": 2}, "mean_difference": -0.2, "mean_absolute_difference_as_percent_of_the_mean_size": 9.5, "mean_absolute_difference_in_changes_between_members_as_percent_of_their_mean_size": 20.0}, "LDA against r²SCAN+rVV10": {"on_each_member's_sign": {"agree": 4, "disagree": 0}, "on_each_pair's_order": {"agree": 4, "disagree": 0, "too_close_to_tell": 2}, "mean_difference": 0.075, "mean_absolute_difference_as_percent_of_the_mean_size": 3.6, "mean_absolute_difference_in_changes_between_members_as_percent_of_their_mean_size": 10.0}, "HSE06 against r²SCAN+rVV10": {"on_each_member's_sign": {"agree": 4, "disagree": 0}, "on_each_pair's_order": {"agree": 4, "disagree": 0, "too_close_to_tell": 2}, "mean_difference": -0.1, "mean_absolute_difference_as_percent_of_the_mean_size": 4.8, "mean_absolute_difference_in_changes_between_members_as_percent_of_their_mean_size": 0.0}}}, {"quantity": "the wurtzite phase's C33, in GPa", "methods_and_checks": ["DFT, for one domain at 0 K, from structures that the learned potential PET-MAD proposed. Each functional has its own relaxations. Against measurements, the stiffness of stress-free cells in r²SCAN+rVV10 had errors of −2 to +5% (5 values) in GaN."], "members": [{"member": "Ti", "r²SCAN+rVV10": 375.0, "r²SCAN": 371.0, "PBEsol": 354.0, "LDA": 379.0, "HSE06": 373.0}, {"member": "Zr", "r²SCAN+rVV10": 361.0, "r²SCAN": 357.0, "PBEsol": 341.0, "LDA": 364.0, "HSE06": 359.0}, {"member": "Hf", "r²SCAN+rVV10": 365.0, "r²SCAN": 361.0, "PBEsol": 344.0, "LDA": 368.0, "HSE06": 362.0}, {"member": "Si", "r²SCAN+rVV10": 397.0, "r²SCAN": 392.0, "PBEsol": 374.0, "LDA": 401.0, "HSE06": 394.0}], "agreement": {"margin": 1.5, "all methods": {"on_each_member's_sign": {"agree": 4, "disagree": 0}, "on_each_pair's_order": {"agree": 6, "disagree": 0}}, "r²SCAN against r²SCAN+rVV10": {"on_each_member's_sign": {"agree": 4, "disagree": 0}, "on_each_pair's_order": {"agree": 6, "disagree": 0}, "mean_difference": -4.25, "mean_absolute_difference_as_percent_of_the_mean_size": 1.1, "mean_absolute_difference_in_changes_between_members_as_percent_of_their_mean_size": 2.5}, "PBEsol against r²SCAN+rVV10": {"on_each_member's_sign": {"agree": 4, "disagree": 0}, "on_each_pair's_order": {"agree": 6, "disagree": 0}, "mean_difference": -21.2, "mean_absolute_difference_as_percent_of_the_mean_size": 5.7, "mean_absolute_difference_in_changes_between_members_as_percent_of_their_mean_size": 7.6}, "LDA against r²SCAN+rVV10": {"on_each_member's_sign": {"agree": 4, "disagree": 0}, "on_each_pair's_order": {"agree": 6, "disagree": 0}, "mean_difference": 3.5, "mean_absolute_difference_as_percent_of_the_mean_size": 0.9, "mean_absolute_difference_in_changes_between_members_as_percent_of_their_mean_size": 3.4}, "HSE06 against r²SCAN+rVV10": {"on_each_member's_sign": {"agree": 4, "disagree": 0}, "on_each_pair's_order": {"agree": 6, "disagree": 0}, "mean_difference": -2.5, "mean_absolute_difference_as_percent_of_the_mean_size": 0.7, "mean_absolute_difference_in_changes_between_members_as_percent_of_their_mean_size": 3.4}}}]}